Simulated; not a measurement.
{"formula": "Ag4Au3Ga2", "space_group": "C2/m", "property": "relaxed structure and formation energy", "method": {"name": "r²SCAN", "program": "dft", "known_error": "On alloys and other crystals with few anions or none in our tests, it missed measured formation enthalpies by 0.05 eV per atom and volumes by 1.5% on average. Its competing phases and elements may have used any of our builds. Put on one zero, their energies agreed within 0.13 meV per atom in nine of ten, but about one magnetic run in fifty ended in another state."}, "notes": ["A learned potential took the relaxation's first steps, and DFT finished it. No distortion of lower symmetry was looked for, except any that an order of spins or orbitals brings, so the crystal may be unstable against one.", "The values with spin–orbit coupling rest on a further run, with no atom moved. All the others leave it out.", "The hull is built from a list of measured and predicted phases of these elements, in the same method. Most of those were relaxed by a learned potential and then loosely by DFT, which in a few left the potential's cell as it was.", "In our tests the cohesive energies of 22 transition metals missed by 0.4 eV per atom on average, and a compound carries its elements' errors in proportion.", "The states at the Fermi level are averaged over about 0.1 eV.", "A label such as Ag1 counts that element's sites, in the structure's order.", "The formation energy is relative to fcc Ag, fcc Au and α-Ga.", "Our list of phases has no other structure of this formula, so none was compared."], "values": {"formation_energy_eV_per_atom": -0.069, "energy_above_hull_meV_per_atom": 56, "cohesive_energy_eV_per_atom": 3.12, "band_gap_eV": 0.0, "states_at_fermi_level_per_eV_per_atom": 0.25, "unenhanced_sommerfeld_coefficient_mJ_per_K2_per_mol_of_atoms": 0.59, "density_g_per_cm3": 12.6, "volume_Å3_per_atom": 17.02, "magnetic_order": "none", "formation_energy_with_spin_orbit_eV_per_atom": -0.071, "band_gap_with_spin_orbit_eV": 0.0, "states_at_fermi_level_with_spin_orbit_per_eV_per_atom": 0.25, "dimensions_of_bonding": 3, "is_polar": false, "nearest_neighbours_Å": {"Au–Ga": 2.73, "Ag–Ag": 2.77, "Ag–Ga": 2.77}, "neighbours": {"Ag1": "3 Ga (1 at 2.77 and 2 at 3.04 Å), 3 Ag (2 at 2.80 and 1 at 2.81 Å) and 6 Au at 2.88 to 2.96 Å [cuboctahedron]", "Ag2": "4 Ag (2 at 2.77 and 2 at 2.80 Å), 4 Ga (1 at 2.78, 1 at 2.81 and 2 at 3.19 Å) and 4 Au (2 at 2.92 and 2 at 2.96 Å)", "Au1": "4 Ga at 2.85 Å and 8 Ag (2 at 2.88, 4 at 2.92 and 2 at 2.96 Å) [cuboctahedron]", "Au2": "3 Ga (2 at 2.73 and 1 at 2.78 Å), 6 Ag (2 at 2.92, 1 at 2.95 and 3 at 2.96 Å) and 3 Au at 3.00 Å [cuboctahedron]", "Ga": "5 Au (2 at 2.73, 1 at 2.78 and 2 at 2.85 Å) and 7 Ag at 2.77 to 3.19 Å [cuboctahedron]"}, "shortest_distances_of_other_pairs_Å": {"Ga–Ga": 3.86}, "lowest_mixture_of_other_formulas": [{"formula": "Ag3Au", "space_group": "Pm-3m", "share_of_atoms": 0.593, "formation_energy_eV_per_atom": -0.059, "structure_is_from": "the Materials Project"}, {"formula": "AuGa", "space_group": "Pnma", "share_of_atoms": 0.296, "formation_energy_eV_per_atom": -0.219, "structure_is_from": "the Materials Project"}, {"formula": "AuGa2", "space_group": "Fm-3m", "share_of_atoms": 0.111, "formation_energy_eV_per_atom": -0.225, "structure_is_from": "the Materials Project"}], "energy_above_that_mixture_meV_per_atom": 56}, "structure": {"cell": {"a": 9.48, "b": 4.198, "c": 8.554, "beta": 115.85}, "sites": [["Ag", "4i", 0.0153, 0, 0.6711], ["Ag", "4i", 0.3402, 0, 0.0982], ["Au", "2a", 0, 0, 0], ["Au", "4i", 0.3256, 0, 0.4369], ["Ga", "4i", 0.3345, 0, 0.7665]], "relaxed_in": "r²SCAN", "before_relaxation": {"source": "a calculated one from the Alexandria database", "space_group": "C2/m", "cell": {"a": 9.648, "b": 4.072, "c": 8.796, "beta": 113.21}, "sites": [["Ag", "4i", 0.0072, 0, 0.6686], ["Ag", "4i", 0.336, 0, 0.1045], ["Au", "2a", 0, 0, 0], ["Au", "4i", 0.3275, 0, 0.4376], ["Ga", "4i", 0.3333, 0, 0.7706]]}}, "notes_on_the_results": {"notes": ["No lower state came from starting with parallel spins."]}, "run_times": {"relaxation_and_ground_state": ["The learned potential PET-MAD, first guess at the structure, which DFT may not use (9 atoms): 9 s on 4 vCPUs (Intel Xeon).", "r²SCAN single point, 2 runs (9 atoms): 12 s (64 k-points, spin-polarised) and 13 s (240 k-points, light settings) on 4 vCPUs (AMD EPYC).", "r²SCAN single point, 3 runs (9 atoms): from 8 s (240 k-points, spin-polarised, light settings) to 14 s (576 k-points) on 16 vCPUs (AMD EPYC), summing to 33 s.", "r²SCAN relaxation, 2 runs (9 atoms, 6 steps): 13 s (288 k-points) and 22 s (576 k-points) on 16 vCPUs (AMD EPYC).", "r²SCAN single point with band energies (9 atoms, 288 k-points, bands at 432 k-points): 14 s on 16 vCPUs (AMD EPYC).", "r²SCAN single point with density of states (9 atoms, 144 k-points, 1,152-point k-mesh for the density of states): 13 s on 16 vCPUs (AMD EPYC).", "r²SCAN+SOC single point with density of states (9 atoms, 144 k-points, 1,152-point k-mesh for the density of states): 26 s on 16 vCPUs (AMD EPYC).", "Together these used 35 vCPU-minutes."]}}